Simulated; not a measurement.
{"formula": "Sc3Pd2", "space_group": "P4/mbm", "property": "plasma frequency and Fermi velocity", "method": {"name": "r²SCAN", "program": "The DFT code and BoltzTraP2 26.3.1", "known_error": "In our tests on 28 metals, its plasma frequencies missed the measured ones by 13% in the median and were mostly too high, most of all in the magnets Fe and FeSn, at 1.7 and 2.6 times the measured."}, "notes": ["BoltzTraP2 interpolated the bands from 684 irreducible k-points. The sums over the Fermi surface are at 300 K, without spin–orbit coupling. The plasma frequency is Drude's, unscreened. All electrons are taken to have one mean free path λ, which isn't calculated. Correlations that make electrons heavier are left out."], "values": {"plasma_frequency_eV": 2.51, "rms_fermi_velocity_1e5_m_per_s": 2.67, "resistivity_times_mean_free_path_1e-16_ohm_m2": 21.9, "lowest_plasma_frequency_eV": 2.13, "highest_plasma_frequency_eV": 3.14, "resistivity_times_mean_free_path_along_best_axis_1e-16_ohm_m2": 14.5, "resistivity_times_mean_free_path_along_worst_axis_1e-16_ohm_m2": 29.5}, "structure": {"cell": {"a": 7.279, "c": 3.737}, "sites": [["Sc", "2a", 0, 0, 0], ["Sc", "4h", 0.1626, 0.6626, 0.5], ["Pd", "4g", 0.363, 0.863, 0]], "relaxed_in": "r²SCAN", "starting_structure": "a calculated one from the Alexandria database"}, "ground_state": {"method": "r²SCAN", "program": "dft", "energy_above_hull_meV_per_atom": 56, "magnetic_order": "none"}, "notes_on_the_results": {"notes": ["The plasma frequency is 2.13 eV in the ab plane and 3.14 along c, with a root mean square of 2.51. On their own k-mesh, these sums have 0.67 states per eV and atom at the Fermi level.", "The resistivity times λ is 29.5 × 10⁻¹⁶ Ω m² in the ab plane and 14.5 along c, with a harmonic mean of 21.9."]}, "run_times": {"this_property": ["r²SCAN single point with band energies (10 atoms, 216 k-points, bands at 54 k-points): 21 s on 4 vCPUs (Intel Xeon).", "r²SCAN single point with band energies, 6 runs (10 atoms, 216 k-points): from 11 s (bands at 270 k-points) to 24 s (bands at 320 k-points) on 16 vCPUs, summing to 1.8 min.", "BoltzTraP2, band interpolation and Boltzmann transport, 4 runs (10 atoms, 10 bands): from 4 s (54 irreducible k-points) to 7 s (684 irreducible k-points) on 4 vCPUs (AMD EPYC), summing to 19 s.", "Together these used 32 vCPU-minutes."]}}